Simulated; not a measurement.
{"formula": "V6Au2CN", "space_group": "P4/mmm", "property": "magnetic ground state among collinear orders", "method": {"name": "r²SCAN", "program": "dft", "known_error": "On metals of V to Ni other than oxides and halides in our tests, it told rightly whether a magnet has a net moment or is an antiferromagnet in 82 of 96, made strong magnets' net moments 14% too large on average, and gave moments to 13 of 22 that have no magnetic order. Its competing phases and elements may have used any of our builds. Put on one zero, their energies agreed within 0.13 meV per atom in nine of ten, but about one magnetic run in fifty ended in another state."}, "notes": ["The moments are spins alone, and a site's is that within a sphere whose radius is about 0.4 of its atom's shortest bond.", "A label such as V1 counts that element's sites, in the structure's order.", "The values with spin–orbit coupling rest on a further run, with no atom moved and the spins started along c. All the others leave it out.", "Plain r²SCAN's moments in the antiferromagnetic metals that we tested were about right where the measured ones are large, but 1 to 2 μB too high where those are about 2 μB or less. Plain r²SCAN also gives moments, small or large, to many metals that have no magnetic order."], "caution": "Some of these results are doubtful; see the notes after them.", "values": {"magnetic_order": "antiferromagnetic", "kind_of_order_is_decided_in_this_method": true, "net_moment_μB_per_formula_unit": 0.0, "site_moments_μB": {"V1": [1.15, -1.15], "V2": [0.95, -0.95], "V3": [0.88, -0.88]}, "with_spin_orbit": {"sizes_of_spin_moments_μB": {"V": {"from": 0.88, "to": 1.15}}}, "without_it_on_the_same_k_points": {"sizes_of_spin_moments_μB": {"V": {"from": 0.88, "to": 1.15}}}, "list_of_orders": [{"order": "the ground state's order (spins opposed in half of the V1–V3 pairs at 2.81 Å, half of the V1–V1 pairs at 2.84 Å, all of the V3–V3 pairs at 3.94 Å, none of the V1–V2 pairs at 3.98 Å and all of the bridged V1–V1 pairs at 4.01 Å)", "energy_meV_per_magnetic_atom": -45}, {"order": "spins opposed in half of the V1–V3 pairs at 2.81 Å, all of the V1–V1 pairs at 2.84 Å, all of the V3–V3 pairs at 3.94 Å, none of the V1–V2 pairs at 3.98 Å and none of the bridged V1–V1 pairs at 4.01 Å", "energy_meV_per_magnetic_atom": -36}, {"order": "spins opposed in half of the V1–V3 pairs at 2.81 Å, half of the V1–V1 pairs at 2.84 Å, none of the V3–V3 pairs at 3.94 Å, none of the V1–V2 pairs at 3.98 Å and all of the bridged V1–V1 pairs at 4.01 Å", "energy_meV_per_magnetic_atom": -30}, {"order": "spins opposed in all of the V1–V3 pairs at 2.81 Å, none of the V1–V1 pairs at 2.84 Å, none of the V3–V3 pairs at 3.94 Å, all of the V1–V2 pairs at 3.98 Å and none of the bridged V1–V1 pairs at 4.01 Å", "energy_meV_per_magnetic_atom": 0}]}, "structure": {"cell": {"a": 4.004, "c": 7.997}, "sites": [["V", "2e", 0, 0.5, 0.5], ["V", "2f", 0, 0.5, 0], ["V", "2g", 0, 0, 0.251], ["Au", "2h", 0.5, 0.5, 0.2501], ["C", "1a", 0, 0, 0], ["N", "1b", 0, 0, 0.5]], "relaxed_in": "r²SCAN", "starting_structure": "a calculated one, made by putting other elements into a structure from the Materials Project or the Crystallography Open Database and relaxing it with the learned potential PET-OMat"}, "ground_state": {"method": "r²SCAN", "program": "dft", "energy_above_hull_meV_per_atom": 1}, "notes_on_the_results": {"notes": ["By their coarse meshes of k-points, the list's energies can be several meV off.", "Spins are opposed in half of the V1–V3 pairs at 2.82 Å and in half of the V1–V1 pairs at 2.83 Å. The pairs that N bridges at over 140° are V–N–V at 3.98 Å (180°) and 4.00 Å (180°), all opposed.", "This is the lowest state found from 28 collinear starts. The list's distances and energies, per V, are from rougher runs with fewer k-points, on the structure relaxed from parallel spins. With the two compared states relaxed and with the full k-points, this state lies 47 meV per V below the state that parallel spins led to. Some spins of a parallel start turned over by themselves, so there is no relaxed parallel state to compare with. The list leaves out further states, from −26 up.", "In its magnetic order, a distortion strains the crystal by up to 0.6% and shifts atoms by up to 0.02 Å, which is averaged out in the structure that is given."]}}